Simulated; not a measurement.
{"formula": "KNaFeCl4", "space_group": "P2_1", "property": "altermagnetism and spin splitting", "method": {"name": "r²SCAN+U+rVV10 (U = 2.5 eV on Fe)", "program": "dft", "known_error": "Its classing of a given order agreed with a second analysis for all 137 antiferromagnets in our tests, and r²SCAN overstated the largest splitting by 40% in the one metal that we set against photoemission (Yang et al., arXiv:2405.12575)."}, "notes": ["These values belong to the calculated collinear order, which may well not be the real one, and another order would have others.", "The remaining notes are on the crystal's structure and ground state.", "In our tests on five chlorides and bromides, the gap in r²SCAN with a U was up to 1.5 eV too narrow.", "r²SCAN+U+rVV10 can choose the wrong magnetic order, or give one to a crystal that really has none.", "With a U, an order of the d orbitals can distort a crystal far more than it really does."], "caution": "Some of these results are doubtful; see the notes after them.", "values": {"is_altermagnet": true, "largest_spin_moment_within_a_sphere_μB": 3.49, "wave_type": "d", "mean_splitting_in_the_top_1_eV_of_filled_states_eV": 0.003, "mean_splitting_in_the_bottom_1_eV_of_empty_states_eV": 0.005, "largest_splitting_in_those_filled_states_eV": 0.025, "is_clearly_below_other_sorts_of_order": false, "best_other_order_less_best_altermagnet_meV_per_magnetic_atom": -0.1}, "structure": {"cell": {"a": 6.792, "b": 6.832, "c": 8.133, "beta": 107.31}, "sites": [["K", "2a", 0.2494, 0, 0.0607], ["Na", "2a", 0.2187, 0.0008, 0.5559], ["Fe", "2a", 0.2443, 0.4836, 0.3288], ["Cl", "2a", 0.0087, 0.7357, 0.2735], ["Cl", "2a", 0.0117, 0.7354, 0.732], ["Cl", "2a", 0.4322, 0.4413, 0.136], ["Cl", "2a", 0.4656, 0.3688, 0.5858]], "relaxed_in": "r²SCAN+U+rVV10 (U = 2.5 eV on Fe)", "starting_structure": "a calculated one from the Alexandria database"}, "ground_state": {"method": "r²SCAN+U+rVV10", "program": "dft", "energy_above_hull_meV_per_atom": 67, "magnetic_order": "antiferromagnetic"}, "notes_on_the_results": {"notes": ["In the calculated order, spins are opposed in all of the Fe–Fe pairs at 5.07 Å and in all at 6.00 Å. The real crystal's pattern can be another.", "It is an altermagnet, of d-wave type. No translation or inversion takes one spin's atoms to the other's, but a twofold screw rotation does. So the two spins' bands are split, with a sign that changes across two surfaces through Γ. Of the orders that were searched, the best that isn't an altermagnet lies within 0.5 meV per Fe of it, which is too close to rank. That compares the best order of each sort on the structure and k-points of the search's rougher runs, and so leaves out what each gains by relaxing. An order that alternates from cell to cell is no altermagnet. For each of the 7 distinct ways to double the cell, the one that is most like this order was also run, with no atom moved from this order's own relaxed structure. The lowest of those, which alternates across the (1 0 −1) planes, lies within 0.5 meV per Fe of it, which is too close to rank. The energy that is given for the best other order counts the lowest of the doubled cells too.", "The splittings leave out spin–orbit coupling, and are between each band and the same band of the other spin at its k-point. A mean splitting is over a mesh of 251 k-points that is skewed to keep off the planes where symmetry allows no splitting. The largest splitting found in the top 1 eV of the filled states is 0.025 eV, between −1.01 and −0.99 eV from the valence top, at a point near k = (0.12, 0.2, −0.29). Bands are paired in order of energy, which understates a splitting where they cross. Here k is in the reciprocal axes of the conventional cell.", "Its class and wave type belong to the distorted crystal, and can be others in space group P2_1/m, with which the relaxation began.", "The remaining notes are on the crystal's structure and ground state.", "The crystal's relaxation moved far from the starting structure.", "The crystal's relaxation began in space group P2_1/m with 14 atoms in the primitive cell, and didn't keep that symmetry."]}, "run_times": {"this_property": ["r²SCAN+U+rVV10 single point with band energies (14 atoms, 120 k-points, bands at 125 k-points, spin-polarised): 2.6 min on 16 vCPUs (Intel Xeon).", "r²SCAN+U+rVV10 single point, 8 runs (spin-polarised): from 36 s (14 atoms, 96 k-points) to 1.9 min (28 atoms, 48 k-points) on 16 vCPUs (Intel Xeon), summing to 9.0 min.", "Together these used 3.1 vCPU-hours."]}}